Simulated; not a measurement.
{"formula": "MgPt5As", "space_group": "P4/mmm", "property": "Bader charges", "method": {"name": "r²SCAN, with Bader's analysis of the density", "program": "our DFT code", "known_error": "In our tests on over 100 crystals, our DFT code's and VASP's mean charges of an element differed by 0.01 e in the median, and by about 0.3 e at most, in perchlorates, where our DFT code's match a calculation with all the electrons."}, "notes": ["Sites are numbered by element in the order of the structure's list, and are given only where an element's atoms differ by 0.05 e or more.", "A Bader charge is not an oxidation state: in a salt it's usually smaller, and in an alloy it also counts how the atoms share the space.", "Our own script averages the atoms' charges, and gives any maximum of the density on a bond between two like atoms of a non-metal or metalloid to those atoms.", "Electrons between the atoms, as in an electride, count as an atom's unless the density has a maximum there.", "The values leave out spin–orbit coupling."], "values": {"mean_charges_e": {"Mg": 1.67, "Pt": -0.42, "As": 0.43}, "charges_of_unlike_sites_e": {"Pt1": -0.56, "Pt2": -0.39}, "mean_basin_volumes_Å3": {"Mg": 5.0, "Pt": 18.7, "As": 12.7}}, "structure": {"cell": {"a": 3.948, "c": 7.126}, "sites": [["Mg", "1a", 0, 0, 0], ["Pt", "1c", 0.5, 0.5, 0], ["Pt", "4i", 0, 0.5, 0.2793], ["As", "1d", 0.5, 0.5, 0.5]], "relaxed_in": "r²SCAN", "starting_structure": "a calculated one from the Materials Project"}, "ground_state": {"method": "r²SCAN", "program": "our DFT code", "energy_above_hull_meV_per_atom": 0, "magnetic_order": "none"}, "run_times": {"this_property": ["Our DFT code, r²SCAN single point with Bader charges (7 atoms, 810 k-points): 27 s on 4 vCPUs (AMD EPYC)."]}}